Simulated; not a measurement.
{"formula": "Tm2AlSi2", "space_group": "Immm", "property": "optical response and colour of a metal", "method": {"name": "r²SCAN", "program": "our DFT code", "known_error": "In our tests on 21 metals, its reflectance near 633 nm missed the measured one by 4 percentage points in the median, but by 19 to 28 in copper, TiN and AuAl₂, and in an earlier test by 38 in VN."}, "notes": ["The spectrum is that of independent particles, without local fields or spin–orbit coupling. The free electrons' damping isn't calculated, but taken as 0.1 eV. The transitions between bands are smeared by 0.1 eV, and their lifetimes, which would smooth peaks and dips, are left out.", "A reflectance is a flat surface's at normal incidence, and the colour is that of its mirror reflection in daylight. They and ε are means over polarisations. The film is free-standing and has that mean ε, and the sunlight is AM1.5G. The sphere is far smaller than the wavelength, and a value for a range is a mean over photon energy.", "The 4f electrons of Tm are held in the core, so every transition from or to them is missing.", "The lowest plasmon is taken as the first energy at which ε₁ rises through zero with an ε₂ under 2, or under 5 if that zero is sharp. The strongest peak of energy loss can lie far higher. Over 8 eV ε₁ often grazes zero, so the plasmon can be many eV wide, and another zero could have counted. Its energy hasn't been tested against measurement.", "The remaining notes are on the crystal's structure and ground state.", "Tm is calculated as trivalent, with its 4f electrons held in the core, so their moment and levels are left out. Its PAW file is pslibrary's, regenerated with an added f projector that was set by agreement with VASP."], "values": {"unscreened_plasma_energy_of_free_electrons_eV": 4.34, "least_unscreened_plasma_energy_over_polarisations_eV": 3.24, "polarisation_of_plasmon_and_onset": "along b", "lowest_plasmon_eV": 15.84, "interband_onset_eV": null, "reflectance_percent": {"450 nm": 49, "550 nm": 50, "633 nm": 52, "650 nm": 52}, "permittivity_at_633_nm": {"ε1": 5.6, "ε2": 20}, "interband_ε2": {"0.5 eV": 23, "0.75 eV": 17, "1 eV": 16, "1.25 eV": 16, "1.5 eV": 21, "2 eV": 20, "3 eV": 16, "5 eV": 9.9}, "colour_CIELAB": {"L*": 76, "a*": 0, "b*": 1, "C*": 1}, "sunlight_absorbed_by_an_opaque_piece_percent": 48, "daylight_through_a_10_nm_film_percent": 23, "width_of_hyperbolic_range_eV": 0.0, "absorption_of_a_small_sphere_in_water_um2_per_um3": {"400 to 700 nm": 12, "700 to 1350 nm": 4.9}, "mean_interband_ε2_from_800_to_2500_nm": 18}, "structure": {"cell": {"a": 4.026, "b": 5.65, "c": 8.534}, "sites": [["Tm", "4i", 0, 0, 0.2893], ["Al", "2b", 0, 0.5, 0.5], ["Si", "4g", 0, 0.2893, 0]], "relaxed_in": "r²SCAN", "starting_structure": "a measured one from the Crystallography Open Database"}, "ground_state": {"method": "r²SCAN", "program": "our DFT code", "energy_above_hull_meV_per_atom": 0, "magnetic_order_without_4f_moments": "none"}, "notes_on_the_results": {"notes": ["The free electrons' plasma energy is 4.34 eV (3.9 along a, 5.6 along b and 3.2 along c). The plasmon is given for light polarised along b, where the crystal conducts best. That polarisation's ε₁ first rises through zero at 1.25 eV, but with an ε₂ of 26 that is too damped to count as a plasmon. The lowest zero that is sharp, or has little loss, is the plasmon at 15.84 eV.", "Up to 8 eV, the mean ε₂ of the transitions between bands has a local peak of 21 at 1.7 eV. For light polarised along b, the ε₂ of the transitions between bands is already over 1 at 0.3 eV, the lowest energy that is looked at, so no onset is given. A clear window, in which it stays under 1 just above the plasmon, is looked for only where the plasmon lies under 5 eV.", "At 633 nm, by axis, ε is 11 + 21i along a, −4.2 + 22i along b and 10 + 18i along c. Depending on the polarisation, it reflects 50% along a, 59% along b and 47% along c, a contrast of 12 points.", "The absorption of a small sphere of it in water has no strong, clear peak between 0.5 and 5 eV, but rises to 54 μm² per μm³ by 5 eV. The sphere's plasmon needs ε₁ near −3.5 and a small ε₂.", "From 2.39 eV to 4.04 eV, ε₁ is negative for one polarisation and positive for another, and that is the widest of several such stretches. But to count as hyperbolic it has to be larger in size than ε₂ in both, and no such range is 0.05 eV wide. Within that stretch it comes nearest at 3.00 eV, where ε is 2.6 + 17i along a, −3.6 + 16i along b and 5.6 + 16i along c."]}, "run_times": {"this_property": ["Our DFT code, r²SCAN single point with independent-particle optics (5 atoms, 648 k-points, 39 empty bands): 7.2 min on 4 vCPUs (AMD EPYC)."]}}